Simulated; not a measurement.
{"formula": "FeSi", "space_group": "P2_13", "property": "the electronic and static permittivities, Born charges and optical vibrations at Γ", "method": {"name": "the dielectric response, starting from the crystal as relaxed in RPBE", "program": "our DFT code", "as_run": ["Our DFT code calculated the response to a field and the vibrations at Γ by perturbation theory in RPBE, for the relaxed crystal. The k-mesh may be coarse for the vibrations. It wasn't refined further, since a small error in their forces would change the static permittivity by under 4%."], "in_general": "Perturbation theory gives the electronic permittivity and, except in most magnets, the Born charges. Where it can't take the ground state's functional, another stands in. Harmonic vibrations give the ions' part. Against measurements, r²SCAN's electronic permittivity was typically 5% off (HSE06's 2%), at worst 31% high or 66% low, and the top frequency 3%. Across 120 crystals, r²SCAN's static permittivity was typically 4% off below 20, and 21% above. Our DFT code gives the electrons' response and force constants. A repeat uses VASP. Our own scripts take slopes where runs give only forces or Berry phases, impose symmetry and sum rules, find the modes, and apply Gonze and Lee's formulas.", "caveats": ["In our tests r²SCAN's ε∞ was 7% above measurement in GaAs, but 29% in Cu₂O, whose band edge has d states."]}, "notes": ["Our DFT code calculated the response to a field and the vibrations at Γ by perturbation theory in RPBE, for the relaxed crystal. The k-mesh may be coarse for the vibrations. It wasn't refined further, since a small error in their forces would change the static permittivity by under 4%."], "caution": "Some of these results are doubtful; see the notes after them.", "values": {"electronic_permittivity": null, "static_permittivity": null, "refractive_index": null, "birefringence": null, "lowest_optical_vibration_at_Γ_in_cm⁻¹": null, "highest_vibration_at_Γ_without_the_longitudinal_shift_in_cm⁻¹": null, "highest_vibration_at_Γ_with_the_longitudinal_shift_in_cm⁻¹": null}, "structure": {"cell": {"a": 4.475}, "sites": [["Fe", "4a", 0.1142, 0.1142, 0.1142], ["Si", "4a", 0.4093, 0.4093, 0.4093]], "relaxed_in": "RPBE", "starting_structure": "a calculated one from the Materials Project"}, "notes_on_the_results": {"notes": ["This tool's values are printed only as calculated, and are too unsure to count as results. In RPBE the least direct gap is only 0.18 eV, which is under the limit that we set for relying on the response to a field.", "Electronic permittivity ε∞, with the ions held: 66.79. Well below the gap and above the vibrations, the mean gives a refractive index of 8.172. In RPBE, whose gaps are usually too narrow, the least direct gap is only 0.18 eV, so the index and the figures that follow from it may be too large. In our tests r²SCAN's ε∞ was 7% above measurement in GaAs, but 29% in Cu₂O, whose band edge has d states.", "Born charges in e, as means over directions: Fe −4.35 (principal values −4.63, −4.63 and −3.78), Si +4.35.", "Static permittivity, with the ions free and the cell held: 87.1. Of the 20.4 that the ions add to the mean, 9.45 comes from the vibration at 333 cm⁻¹ (kinetic energy 51% Si and 49% Fe), 5.38 from that at 229 cm⁻¹ (66% Fe and 34% Si) and 2.88 from that at 456 cm⁻¹ (82% Si and 18% Fe). The polar vibrations' mean frequency, weighted by what each adds and taken over inverse squares, is 302 cm⁻¹.", "Optical vibrations at Γ, without the longitudinal shift, in cm⁻¹: 206 (×2), 229* (×3), 234, 295* (×3), 333* (×3), 333 (×2), 353* (×3), 397, 456* (×3). Those marked * are infrared-active. The lowest one's kinetic energy is 57% Fe and 43% Si, and the highest one's 82% Si and 18% Fe. With the field that a long polar wave brings, the highest frequency in any direction is 468 cm⁻¹."], "on_the_method": {"caveats": ["This tool's values are printed only as calculated, and are too unsure to count as results.", "In RPBE, whose gaps are usually too narrow, the least direct gap is only 0.18 eV, so the index and the figures that follow from it may be too large."]}}, "run_times": {"this_calculation": ["Our DFT code, RPBE DFPT Γ-point phonons, permittivity and Born charges with their ground state (8 atoms, 432 k-points, 1,600-point k-mesh for the field's response in a reduced basis): 4.9 min on 16 vCPUs (Intel Xeon)."]}}